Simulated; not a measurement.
{"series": "CoF* → Co* + F*, on the clean faces of conductors", "what_changes": "the face", "about": "These values are gathered from the members' own records, and the series may have further members that aren't given here. A pair of members is compared in the methods that have both. The methods disagree on it if two put it in opposite orders, each by more than any stated margin, and it's otherwise too close to tell if one is within that margin. Signs are counted likewise. A percentage is null where the mean size is within the margin. Agreement between methods doesn't show that they're right.", "quantities": [{"quantity": "the reaction's energy, in eV", "methods_and_checks": ["Plane-wave PAW DFT. rev-vdW-DF2 made the structures and vibrations, from starts that learned potentials proposed, and r²SCAN+rVV10, optB88-vdW and RPBE are single points on those structures. optB88-vdW is close kin to rev-vdW-DF2, so their agreement shows little, and RPBE has no dispersion, so it binds large fragments too weakly. A star marks what is adsorbed. Each fragment is alone in its cell on a clean face, where a film that grows is crowded and rough. Energies are electronic, with no zero-point energy unless they say so. Against 9 binding energies of H, O and small molecules on Ru, Rh and Ir, derived from measurements, the mean absolute error was 0.33 eV (29% of the mean size) in rev-vdW-DF2, 0.49 (43%) in r²SCAN+rVV10, 0.33 (29%) in optB88-vdW and 0.29 (25%) in RPBE. In rev-vdW-DF2, all of them were too strong. RPBE's error is mostly that of NH₃ and two alkanes, which it binds too weakly or not at all. In rev-vdW-DF2, 7 differences between them of over 0.2 eV (0.61 on average) were 25% off, and 100% had the right sign. So rev-vdW-DF2 missed our pass mark (0.2 eV and 25%, with differences under 50% off and 85% right in sign). Trends between faces are barely tested. No measured case had a halogen, a precursor or a large ligand, or was on Mo or a compound. In all 26 whole reactions that were checked against tabulated enthalpies (of metal halides, carbonyls and RuO₄), all four methods put the way from the gaseous precursor to the film too far uphill, by a mean 1.6 to 1.9 eV a molecule (47% to 57% of the mean size). Their spread doesn't show this error, and how it's shared among the steps is unknown."], "members": [{"member": "Co(0001)", "rev-vdW-DF2": 0.32, "r²SCAN+rVV10": 0.16, "optB88-vdW": 0.3, "RPBE": 0.58}, {"member": "CoSi(100)", "note": "CoF* has a moment, but r²SCAN+rVV10 would make the whole slab a magnet. So that method ran without spin, and its energy includes rev-vdW-DF2's change with spin, of -0.08 eV. Co* has a moment, but r²SCAN+rVV10 would make the whole slab a magnet. So that method ran without spin, and its energy includes rev-vdW-DF2's change with spin, of -0.08 eV.", "rev-vdW-DF2": 0.0, "r²SCAN+rVV10": 0.12, "optB88-vdW": -0.01, "RPBE": -0.06}, {"member": "CoSi₂(110)", "rev-vdW-DF2": -2.37, "r²SCAN+rVV10": -2.1, "optB88-vdW": -2.3, "RPBE": -2.09}, {"member": "CoSi₂(111)", "rev-vdW-DF2": -0.89, "r²SCAN+rVV10": -0.87, "optB88-vdW": -0.89, "RPBE": -0.75}], "agreement": {"margin": 0.05, "all methods but RPBE": {"on_each_member's_sign": {"agree": 3, "disagree": 0, "too_close_to_tell": 1}, "on_each_pair's_order": {"agree": 5, "disagree": 0, "too_close_to_tell": 1}}, "all methods": {"on_each_member's_sign": {"agree": 3, "disagree": 1}, "on_each_pair's_order": {"agree": 5, "disagree": 0, "too_close_to_tell": 1}}, "r²SCAN+rVV10 against rev-vdW-DF2": {"on_each_member's_sign": {"agree": 3, "disagree": 0, "too_close_to_tell": 1}, "on_each_pair's_order": {"agree": 5, "disagree": 0, "too_close_to_tell": 1}, "mean_difference": 0.0625, "mean_absolute_difference_as_percent_of_the_mean_size": 15.9, "mean_absolute_difference_in_changes_between_members_as_percent_of_their_mean_size": 15.5}, "optB88-vdW against rev-vdW-DF2": {"on_each_member's_sign": {"agree": 3, "disagree": 0, "too_close_to_tell": 1}, "on_each_pair's_order": {"agree": 6, "disagree": 0}, "mean_difference": 0.01, "mean_absolute_difference_as_percent_of_the_mean_size": 2.8, "mean_absolute_difference_in_changes_between_members_as_percent_of_their_mean_size": 3.1}, "RPBE against rev-vdW-DF2": {"on_each_member's_sign": {"agree": 3, "disagree": 0, "too_close_to_tell": 1}, "on_each_pair's_order": {"agree": 6, "disagree": 0}, "mean_difference": 0.155, "mean_absolute_difference_as_percent_of_the_mean_size": 20.7, "mean_absolute_difference_in_changes_between_members_as_percent_of_their_mean_size": 12.7}}}, {"quantity": "the barrier, as the rise from the reactants to the highest of them, the top and the products, in eV", "methods_and_checks": ["Plane-wave PAW DFT. rev-vdW-DF2 made the structures and vibrations, from starts that learned potentials proposed, and r²SCAN+rVV10, optB88-vdW and RPBE are single points on those structures. optB88-vdW is close kin to rev-vdW-DF2, so their agreement shows little, and RPBE has no dispersion, so it binds large fragments too weakly. A star marks what is adsorbed. Each fragment is alone in its cell on a clean face, where a film that grows is crowded and rough. Energies are electronic, with no zero-point energy unless they say so. Against 15 barriers of small molecules on Ru, Rh, Ir and NiAl, derived from measurements (three are those of functionals that match molecular beams, one of them RPBE), the mean absolute error was 0.41 eV (46% of the mean size) in rev-vdW-DF2, 0.50 (55%) in r²SCAN+rVV10, 0.35 (39%) in optB88-vdW and 0.16 (18%) in RPBE. On average rev-vdW-DF2 put the 7 from the gas 0.56 eV (77%) too low, the 5 splittings on the surface 0.29 eV (31%) too low and the 3 recombinations 0.28 eV (22%) too high. In rev-vdW-DF2, 29 differences between them of over 0.2 eV (0.87 on average) were 58% off, and 86% had the right sign. So rev-vdW-DF2 missed our pass mark (0.2 eV and 25%, with differences under 50% off and 85% right in sign). RPBE met it. Trends between faces are barely tested. No measured case had a halogen, a precursor or a large ligand, or was on Mo or a silicide. In all 26 whole reactions that were checked against tabulated enthalpies (of metal halides, carbonyls and RuO₄), all four methods put the way from the gaseous precursor to the film too far uphill, by a mean 1.6 to 1.9 eV a molecule (47% to 57% of the mean size). Their spread doesn't show this error, and how it's shared among the steps is unknown."]}]}